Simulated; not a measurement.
{"formula": "TiAl5", "space_group": "P6_322", "property": "plasma frequency and Fermi velocity", "method": {"name": "r²SCAN", "program": "The DFT code and BoltzTraP2 26.3.1", "known_error": "In our tests on 28 metals, its plasma frequencies missed the measured ones by 13% in the median and were mostly too high, most of all in the magnets Fe and FeSn, at 1.7 and 2.6 times the measured."}, "notes": ["BoltzTraP2 interpolated the bands from 10647 irreducible k-points. The sums over the Fermi surface are at 300 K, without spin–orbit coupling. The plasma frequency is Drude's, unscreened. All electrons are taken to have one mean free path λ, which isn't calculated. Correlations that make electrons heavier are left out.", "These are the figures of the magnetic order that is given, and can change much with that order.", "The remaining notes are on the crystal's structure and ground state.", "r²SCAN can give a metal moments that are too large, or that the real one lacks, and can choose the wrong order."], "structure": {"cell": {"a": 4.923, "c": 9.121}, "sites": [["Ti", "2c", "1/3", "2/3", 0.25], ["Al", "2b", 0, 0, 0.25], ["Al", "2d", "1/3", "2/3", 0.75], ["Al", "6g", 0.666, 0, 0]], "relaxed_in": "r²SCAN", "starting_structure": "a calculated one from the Alexandria database"}, "values": {"plasma_frequency_eV": 4.05, "rms_fermi_velocity_1e5_m_per_s": 5.0, "resistivity_times_mean_free_path_1e-16_ohm_m2": 16.5, "lowest_plasma_frequency_eV": 3.75, "highest_plasma_frequency_eV": 4.19, "resistivity_times_mean_free_path_along_best_axis_1e-16_ohm_m2": 15.6, "resistivity_times_mean_free_path_along_worst_axis_1e-16_ohm_m2": 18.7, "spin_polarisation_of_current_percent": -23}, "ground_state": {"method": "r²SCAN", "program": "dft", "energy_above_hull_meV_per_atom": 89, "magnetic_order": "ferromagnetic"}, "notes_on_the_results": {"notes": ["The plasma frequency is 4.19 eV in the ab plane and 3.75 along c, with a root mean square of 4.05.", "The resistivity times λ is 15.6 × 10⁻¹⁶ Ω m² in the ab plane and 18.7 along c, with a harmonic mean of 16.5.", "The mean plasma frequency is 2.51 eV for the majority spin and 3.18 eV for the minority spin, which add in squares. In these sums the two spins have 0.11 and 0.29 states per eV and atom, with root-mean-square velocities of 5.88 and 4.62 × 10⁵ m/s. With one relaxation time, the current's spin polarisation is 23%, in favour of the minority spin."]}, "run_times": {"this_property": ["r²SCAN single point with band energies, 27 runs (12 atoms, 600 k-points, spin-polarised): from 13 s (bands at 320 k-points) to 91 s (bands at 968 k-points) on 16 vCPUs, summing to 19 min.", "BoltzTraP2, band interpolation and Boltzmann transport, 5 runs (12 atoms): from 7 s (13 bands, 42 irreducible k-points) to 28 s (14 bands, 1,463 irreducible k-points) on 4 vCPUs (Intel Xeon), summing to 72 s.", "BoltzTraP2, band interpolation and Boltzmann transport, 2 runs (12 atoms, 14 bands): 93 s (3,915 irreducible k-points) and 14 min (10,647 irreducible k-points) on 32 vCPUs (AMD EPYC).", "Together these used 14 vCPU-hours."]}}